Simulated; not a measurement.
{"material": "P6₃/mcm Zr₅Ge₃(0001) on I4/mmm MoSi₂(110)", "family": "joints between two conductors", "design": {"substrate": "MoSi2", "film": "Zr5Ge3", "fit": 1}, "method": "One abrupt interface between two stoichiometric slabs in vacuum, at 0 K, with the film strained to the substrate. Indices are on the axes of each space group's standard setting. Each crystal was relaxed beforehand in r²SCAN+rVV10 in VASP. The learned potential PET-MAD ranked its faces and endings, and with D3 chose the arrangement, and but for magnetic metals and some other magnets set the film's thinning and inner displacements and each slab's far face, which DFT holds as they are. r²SCAN+rVV10 in our DFT code (PAW, 480 eV, dipole correction) relaxed up to 6 Å on each side of the interface, and the same atoms of each slab alone, for up to three pairs of endings. The values are those of the pair with the highest work of separation less the cost of its two cuts, which is the potential's less what the bare slabs gain in DFT.", "check_against_measurements": {"summary": "The works were compared with published values for 30 pairs. The 6 pairs of solid elements, whose values rest on estimated surface energies, were 0.27 J/m² off (root mean square), but the 24 of a metal on a carbide, nitride or boride, mostly measured as liquid drops and then raised by 28% (the median by which the solid metals' calculated surface energies exceed their liquids' measured surface tensions), were 1.3 J/m² too high on average, and their differences hardly beat predicting none (1.15 against 1.26 J/m²). The work functions of 41 faces, nearly all of elements, were 0.31 eV off, and 0.11 eV too low on average. Works between other compounds, and the distance, are unchecked. About a fifth of the library was added after this comparison: most of its magnets, ordered alloys and semimetals, every crystal of over 24 atoms, and those with Pr, Nd or a noble gas.", "properties": {"work of separation": {"bar": "missed, with an error in a change of 1.18 J/m², against a bar of 0.45 and 1.44 for predicting no change", "least_change_taken_as_resolved": "1.45 J/m²"}, "contact potential": {"bar": "missed, with an error in a change of 0.41 eV, against a bar of 0.30 and 0.82 for predicting no change", "least_change_taken_as_resolved": "0.45 eV"}}}, "warnings": ["Nothing tests how far the two crystals would react in time, or whether this interface could be grown. Other faces, endings or oxygen contents can give very different values."], "substrate": {"formula": "MoSi2", "space_group": "I4/mmm", "lattice_lengths_A": [3.198, 3.198, 7.817], "face": "(110)", "cells_in_the_ending": 1, "outer_planes_before_relaxing": "MoSi₂, MoSi₂ at 2.3 Å", "on_the_relaxed_bare_face": "each element's outermost atom lies at a depth of 0.0 Å for Si and 0.1 Å for Mo", "bare_work_function_eV": 4.17}, "film": {"formula": "Zr5Ge3", "space_group": "P6_3/mcm", "lattice_lengths_A": [8.062, 8.062, 5.594], "face": "(0001)", "cells_in_the_ending": 1, "outer_planes_before_relaxing": "Zr₂, Zr₃Ge₃ at 1.4 Å, Zr₂ at 2.8 Å", "on_the_relaxed_bare_face": "each element's outermost atom lies at a depth of 0.0 Å for Zr and 1.2 Å for Ge", "note": "The lattice lengths are the unstrained crystal's, and the bare levels the strained film's.", "bare_work_function_eV": 2.85}, "fit": "1 cell of Zr₅Ge₃(0001) on 3 of MoSi₂(110), with [2-1-10] along [001], in 53.0 Å² and 94 atoms; the film is strained by −2.8% and −3.0% in the plane and +1.7% along its normal", "values": {"work_of_separation_J_per_m2": 3.21, "shortest_distance_across_A": 2.35, "contact_potential_eV": -1.32}, "standard_errors": {}, "definitions": {"work_of_separation_J_per_m2": "The energy to part the interface into two relaxed slabs, with the film still strained.", "shortest_distance_across_A": "The shortest distance between an atom of the substrate and one of the film.", "contact_potential_eV": "The film's work function less the substrate's, on the bare faces that join."}, "search": ["the learned potential PET-MAD, with D3's dispersion, relaxed 30 placings of 3 pairs of endings, and has a work of separation of 3.45 J/m² for this one", "MoSi₂ ends, before relaxing and in one cell of its face, in MoSi₂, MoSi₂ at 2.3 Å", "Zr₅Ge₃ ends, before relaxing and in one cell of its face, in Zr₂, Zr₃Ge₃ at 1.4 Å, Zr₂ at 2.8 Å"], "other_endings": ["in the same DFT with Zr₅Ge₃ ending in Zr, Zr₃Ge₃ at 1.4 Å, Zr₂ at 2.8 Å (the cut goes through a plane of Zr₂, and leaves it partly filled, with Zr), which ranks 0.20 J/m² behind: contact potential −1.21 eV and work of separation 3.03 J/m², with a bare work function of 2.95 eV for Zr₅Ge₃ and Zr–Si nearest across (its joined cell's furthest atom, of Si, moved 0.63 Å)", "in the same DFT with Zr₅Ge₃ ending in Zr₃Ge₃, Zr₂ at 1.4 Å, Zr₃Ge₃ at 2.8 Å, which ranks 0.22 J/m² behind: contact potential −0.11 eV and work of separation 2.97 J/m², with a bare work function of 4.05 eV for Zr₅Ge₃ and Zr–Si nearest across (its joined cell's furthest atom, of Si, moved 0.25 Å)"], "bonding": "shortest distance across 2.35 Å (Zr–Si, the film's atom first); contacts within 1.17 times their covalent radii and 0.7 Å of both atoms' shortest: Zr–Si 18.9 per nm² at 2.35–3.03 Å", "structure": {"cell_A": [[-6.767, 3.915, 0.0], [-0.014, -7.829, 0.0], [0.0, 0.0, 40.32]], "symbols": "Mo Si Si Mo Si Si Mo Si Si Mo Si Si Mo Si Si Mo Si Si Mo Si Si Mo Si Si Mo Si Si Mo Si Si Mo Si Si Mo Si Si Mo Si Si Mo Si Si Mo Si Si Mo Si Si Mo Si Si Mo Si Si Zr Zr Zr Ge Ge Ge Zr Zr Zr Zr Zr Ge Ge Ge Zr Zr Zr Zr Zr Ge Ge Ge Zr Zr Zr Zr Zr Ge Ge Ge Zr Zr Zr Zr Zr Ge Ge Ge Zr Zr", "substrate_atoms": 54, "positions_from_the_learned_potential_A": [[-1.13, -1.95, 7.36], [-3.4, -0.64, 7.28], [-5.62, 0.65, 7.28], [-2.26, -3.91, 9.55], [-0.01, -2.6, 9.5], [-2.25, -1.31, 9.5], [-1.13, -1.96, 11.77], [-3.4, -0.65, 11.77], [-5.63, 0.65, 11.77], [-2.26, -3.92, 14.01], [-0.01, -2.61, 14.04], [-2.24, -1.32, 14.04], [-1.15, -1.95, 16.31], [-3.4, -0.65, 16.32], [-5.65, 0.66, 16.38], [-2.21, -3.94, 18.57], [-6.73, 1.28, 19.15], [-2.21, -1.33, 18.74], [-3.39, -5.87, 7.36], [-5.67, -4.55, 7.28], [-1.12, -7.18, 7.28], [-4.51, 0.0, 9.55], [-2.28, -6.52, 9.5], [-4.51, -5.22, 9.5], [-3.4, -5.87, 11.77], [-5.65, 3.27, 11.77], [-1.12, 0.65, 11.77], [-4.52, 0.0, 14.04], [-2.28, 1.31, 13.99], [-4.52, 2.6, 13.99], [-3.43, 1.97, 16.22], [-5.65, 3.23, 16.35], [-1.04, 0.58, 16.17], [-4.49, -0.01, 18.57], [-2.18, 1.26, 18.06], [-4.43, -5.26, 18.69], [-5.64, -1.95, 7.36], [-1.15, -4.55, 7.28], [-3.37, -3.26, 7.28], [-6.78, -3.91, 9.55], [-4.53, -2.6, 9.5], [-6.76, -1.31, 9.5], [-5.65, -1.96, 11.77], [-1.15, -4.56, 11.77], [-3.38, -3.27, 11.77], [-6.78, -3.92, 14.01], [-4.53, -2.59, 13.99], [-6.77, -1.3, 13.99], [-5.69, -1.93, 16.22], [-1.11, -4.55, 16.35], [-3.29, -3.3, 16.17], [-6.71, 3.88, 18.57], [-4.45, -2.66, 18.06], [-6.7, -1.37, 18.7], [-1.59, -1.69, 32.98], [-4.98, 2.23, 32.99], [-6.67, -0.71, 32.98], [-4.02, -0.28, 33.03], [-2.55, -4.2, 33.04], [-6.68, -3.52, 33.04], [-4.42, -2.67, 31.79], [-2.17, -6.58, 31.79], [-4.99, 0.28, 30.23], [-1.6, -3.64, 30.22], [-6.67, 3.2, 30.23], [-2.57, -1.12, 30.29], [-4.02, -5.04, 30.29], [-6.68, -1.84, 30.29], [-2.16, 1.25, 28.83], [-4.42, -2.67, 28.83], [-1.6, -1.69, 27.41], [-4.97, 2.23, 27.41], [-6.67, -0.72, 27.41], [-4.03, -0.28, 27.41], [-2.55, -4.2, 27.41], [-6.68, -3.52, 27.41], [-4.42, -2.67, 25.99], [-2.17, -6.58, 25.99], [-5.0, 0.28, 24.56], [-1.58, -3.64, 24.58], [-6.66, 3.19, 24.57], [-2.56, -1.13, 24.57], [-4.02, -5.05, 24.57], [-6.68, -1.83, 24.57], [-2.15, 1.24, 23.18], [-4.41, -2.66, 23.18], [-1.5, -1.75, 21.49], [-5.07, 2.17, 21.43], [-6.67, -0.61, 21.44], [-3.99, -0.3, 21.8], [-2.59, -4.23, 21.83], [-6.67, -3.48, 21.83], [-4.41, -2.67, 20.41], [-2.16, -6.59, 20.41]], "relaxed_positions_A": [[-1.13, -1.95, 7.36], [-3.4, -0.64, 7.28], [-5.62, 0.65, 7.28], [-2.26, -3.91, 9.55], [-0.01, -2.6, 9.5], [-2.25, -1.31, 9.5], [-1.13, -1.96, 11.77], [-3.4, -0.65, 11.77], [-5.63, 0.65, 11.77], [-2.26, -3.92, 14.02], [-0.01, -2.6, 14.06], [-2.24, -1.31, 14.06], [-1.16, -1.95, 16.31], [-3.41, -0.64, 16.33], [-5.66, 0.66, 16.41], [-2.22, -3.93, 18.61], [-6.72, 1.28, 19.16], [-2.23, -1.32, 18.79], [-3.39, -5.87, 7.36], [-5.67, -4.55, 7.28], [-1.12, -7.18, 7.28], [-4.51, 0.0, 9.55], [-2.28, -6.52, 9.5], [-4.51, -5.22, 9.5], [-3.4, -5.87, 11.77], [-5.65, 3.27, 11.77], [-1.12, 0.65, 11.77], [-4.52, 0.0, 14.05], [-2.27, 1.31, 14.02], [-4.52, 2.6, 14.0], [-3.42, 1.99, 16.24], [-5.67, 3.23, 16.37], [-1.05, 0.6, 16.18], [-4.53, 0.01, 18.58], [-2.19, 1.25, 18.08], [-4.43, -5.25, 18.72], [-5.64, -1.95, 7.36], [-1.15, -4.55, 7.28], [-3.37, -3.26, 7.28], [-6.78, -3.91, 9.55], [-4.53, -2.6, 9.5], [-6.76, -1.31, 9.5], [-5.65, -1.96, 11.77], [-1.15, -4.56, 11.77], [-3.38, -3.27, 11.77], [-6.77, -3.92, 14.02], [-4.54, -2.6, 14.02], [-6.77, -1.29, 14.0], [-5.7, -1.94, 16.24], [-1.12, -4.53, 16.38], [-3.31, -3.3, 16.18], [-6.73, 3.88, 18.61], [-4.44, -2.64, 18.08], [-6.7, -1.37, 18.73], [-1.55, -1.71, 32.99], [-4.94, 2.21, 33.0], [-6.63, -0.72, 33.0], [-3.98, -0.3, 33.05], [-2.51, -4.21, 33.05], [-6.64, -3.54, 33.06], [-4.39, -2.68, 31.81], [-2.13, -6.6, 31.81], [-4.96, 0.26, 30.25], [-1.56, -3.66, 30.24], [-6.63, 3.18, 30.24], [-2.53, -1.14, 30.31], [-3.98, -5.06, 30.31], [-6.64, -1.85, 30.3], [-2.12, 1.23, 28.85], [-4.38, -2.68, 28.85], [-1.56, -1.7, 27.43], [-4.93, 2.21, 27.43], [-6.63, -0.74, 27.43], [-3.99, -0.3, 27.43], [-2.51, -4.21, 27.43], [-6.64, -3.54, 27.43], [-4.38, -2.68, 26.01], [-2.13, -6.6, 26.01], [-4.96, 0.26, 24.64], [-1.55, -3.66, 24.65], [-6.63, 3.18, 24.65], [-2.52, -1.15, 24.56], [-3.99, -5.07, 24.57], [-6.64, -1.83, 24.57], [-2.12, 1.23, 23.17], [-4.38, -2.68, 23.17], [-1.46, -1.76, 21.52], [-5.03, 2.16, 21.46], [-6.64, -0.62, 21.46], [-3.97, -0.31, 21.82], [-2.55, -4.23, 21.82], [-6.64, -3.51, 21.82], [-4.38, -2.67, 20.44], [-2.14, -6.61, 20.43]], "largest_force_eV_per_A": 0.048}, "run_times": ["structure search with the learned potential PET-MAD and D3 (94 atoms): 146 s on 16 vCPUs (Intel Xeon).", "r²SCAN+rVV10 relaxation of a slab in our DFT code, 7 runs (40 to 94 atoms): 113 to 765 s each on 16 vCPUs (Intel Xeon).", "r²SCAN+rVV10 single point of a slab in our DFT code, 7 runs (40 to 94 atoms): 79 to 518 s each on 16 vCPUs (Intel Xeon)."]}